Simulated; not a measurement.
{"formula": "C18H16CuNa2O16", "space_group": "P-1", "property": "band gap", "method": {"name": "HSE06, without phonons or spin–orbit coupling", "program": "dft", "known_error": "In our tests on nine magnetic oxides of copper, HSE06's gap was always wider than the measured one, by 1.4 eV on average."}, "notes": ["The least direct gap is taken within one spin.", "Excitations within a partly filled d shell can absorb light far below this gap.", "Coordinates of k are in the reciprocal axes of the conventional cell.", "The remaining notes are on the crystal's structure and ground state.", "r²SCAN binds monovalent Cu in oxides too weakly against divalent Cu and the metal, by about 0.1 eV for each Cu atom in our test against measurement. So it makes Cu₂O unstable against CuO and Cu, though the real one is stable.", "r²SCAN+rVV10 can choose the wrong magnetic order, or give one to a crystal that really has none."], "caution": "The crystal's structure or ground state is in some doubt; see the notes after the results.", "structure": {"cell": {"a": 6.736, "b": 6.783, "c": 11.875, "alpha": 105.26, "beta": 93.48, "gamma": 108.53}, "sites": [["Na", "2i", 0.3847, 0.3503, 0.8762], ["Cu", "1a", 0, 0, 0], ["H", "2i", 0.0145, 0.394, 0.7714], ["H", "2i", -0.0029, 0.7019, 0.5841], ["H", "2i", 0.0605, 0.8408, 0.2112], ["H", "2i", 0.1693, 0.4705, 0.0934], ["H", "2i", 0.129, 0.2137, 0.6352], ["H", "2i", 0.1905, 0.6834, 0.413], ["H", "2i", 0.2176, 0.6585, 0.0358], ["H", "2i", 0.2326, 0.1533, 0.3555], ["C", "2i", 0.1462, 0.8011, 0.81], ["C", "2i", 0.1655, 0.732, 0.5976], ["C", "2i", 0.2726, 0.7219, 0.5015], ["C", "2i", 0.2733, 0.7835, 0.711], ["C", "2i", 0.3923, 0.1437, 0.1528], ["C", "2i", 0.4003, 0.2493, 0.5869], ["C", "2i", 0.4012, 0.1838, 0.3683], ["C", "2i", 0.4897, 0.7626, 0.5181], ["C", "2i", 0.4925, 0.8267, 0.7286], ["O", "2i", -0.0076, 0.639, 0.8106], ["O", "2i", 0.046, 0.2579, 0.7575], ["O", "2i", 0.1951, 0.9882, 0.8848], ["O", "2i", 0.2034, -0.0029, 0.1232], ["O", "2i", 0.195, 0.2089, 0.5609], ["O", "2i", 0.253, 0.5325, 0.0388], ["O", "2i", 0.4776, 0.2624, 0.0942], ["O", "2i", 0.492, 0.2909, 0.6869]], "relaxed_in": "r²SCAN+rVV10", "starting_structure": "a measured one from the Crystallography Open Database"}, "values": {"band_gap_eV": 3.63, "gap_type": "between opposite spins", "valence_top_at": "zone-boundary point k = (0.5, 0, 0)", "conduction_bottom_at": "zone-boundary point k = (0, 0.5, −0.5)", "least_direct_gap_eV": 3.78, "least_direct_gap_at": "Γ", "sizes_of_the_largest_moments_within_atomic_spheres_μB": {"Cu": 0.74}}, "ground_state": {"method": "r²SCAN+rVV10", "program": "dft", "energy_above_hull_meV_per_atom": 125, "band_gap_eV": 1.76, "magnetic_order": "ferromagnetic", "kind_of_order_is_decided_in_this_method": false}, "notes_on_the_results": {"notes": ["The valence top is in the majority spin, and the conduction bottom in the other.", "The remaining notes are on the crystal's structure and ground state.", "Its volume ends 5% smaller than in the measured structure from which it began.", "The magnetic order is undecided, since the lowest states are too close to rank with confidence."]}, "run_times": {"this_property": ["HSE06 single point with band energies (53 atoms, 18 k-points, bands at 6 k-points, spin-polarised): 94 s on 16 vCPUs (AMD EPYC)."]}}